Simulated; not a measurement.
{"material": "amorphous Sn₇₄Hf₂₆ oxide", "nominal_atomic_percent": {"Hf": 8.67, "O": 66.67, "Sn": 24.67}, "how_its_cells_were_made": "The learned potential PET-MAD-S 1.6 cooled 6 melts of about 102 atoms (starting temperature 4000 to 4400 K) at 89 to 96 K/ps, with its pressure corrected to DFT's, to 45% of their starting temperature, and then to 300 K in a few ps. VASP, in r²SCAN+rVV10 without spin, then relaxed each glass's atoms and volume at 0 K. Springs kept the hot anions from pairing. So fast a quench leaves more disorder than a real glass has, and the composition may really crystallise or unmix.", "cells": 6, "density": {"method": "The volume that VASP's r²SCAN+rVV10 gave after the learned potential's quench.", "known_error": "It was 4% from the measured density (root mean square) in 45 oxide glasses and dense films.", "g_per_cm3": 7.32}, "thermal_conductivity": {"method": "Calculated by the harmonic theory of Allen and Feldman, in r²SCAN+rVV10 without spin, by our plane-wave PAW DFT code. That relaxed each cell's atoms again at its volume, to 0.003 eV/Å, and found its force constants by perturbation theory, at 500 eV and Γ. They were interpolated to 4×4×4 wavevectors, with the long-ranged forces of the Born charges. A mode's diffusivity sums its couplings to the others by the heat flux, and we gave that sum's delta function a Gaussian's standard deviation of 1.1 meV, which is four spacings of the lower half of the modes. The modes have Bose–Einstein statistics, and the structure is frozen at every temperature. Anharmonicity, the long free paths of sound waves, any electrons' heat and a film's interfaces are left out.", "known_error": "It usually reads low, and it failed its check on films. For about 55 bulk oxide glasses at room temperature, it gave a median 0.8 of the measured value, and 0.65 to 1.1 for eight in ten. About a quarter of those were measured as diffusivities, which we multiplied by our own heat capacities. For 19 oxide and nitride films the median was 0.8 too, but that range was 0.5 to 1.6, and it predicted the changes between one laboratory's films no better than assuming none. In–Zn and In–Ga–Zn oxides read 0.45 to 0.75, and no oxide of Hf or Zr could be checked. Other temperatures are nearly unchecked, and the cold values can be much lower still, as Si₃N₄'s was at 100 K.", "numerical_tests": "In tests on three to fourteen oxide cells each, other k-points, a higher cutoff or HSE06 moved the value at 300 K by under 2%. Twice the atoms moved Al₂O₃'s by 2%, and SiO₂'s by −1 ± 8%. VASP's force constants, with our own sum, agreed within 3% in two cells.", "at_300_k_w_per_m_k": 0.8, "its_standard_error_over_the_cells": 0.01, "by_cell_at_300_k_w_per_m_k": {"1": 0.781, "2": 0.772, "3": 0.799, "4": 0.82, "5": 0.838, "6": 0.789}, "thermal_diffusivity_at_300_k_mm2_per_s": 0.323, "by_temperature_w_per_m_k": {"100 K": 0.41, "150 K": 0.557, "200 K": 0.666, "250 K": 0.744, "300 K": 0.8, "400 K": 0.87, "500 K": 0.908, "600 K": 0.932}}, "minimum_thermal_conductivity": {"method": "Cahill and Pohl's formula, for comparison, with the speeds of sound from Voigt's averages of VASP's r²SCAN+rVV10 elastic constants. For those a learned potential proposed how the ions follow a strain.", "known_error": "For about 75 oxides and nitrides, the value at 300 K was a median 1.0 times the measured one, and 0.7 to 1.6 for eight in ten. Such cells' Young's moduli average about a fifth under the measured ones, so the speeds are probably a tenth low.", "longitudinal_and_transverse_speeds_km_per_s": [4.91, 2.63], "at_300_k_w_per_m_k": 0.94, "at_high_temperature_w_per_m_k": 1.0}, "thermodynamics": {"method": "Our harmonic sums over the same r²SCAN+rVV10 modes of our DFT code, at constant volume.", "known_error": "They weren't checked against measurements. They leave out anharmonicity, expansion, the glass transition and the configurational entropy.", "heat_capacity_j_per_g_k": {"100 K": 0.14, "150 K": 0.21, "200 K": 0.266, "250 K": 0.308, "300 K": 0.338, "400 K": 0.378, "500 K": 0.401, "600 K": 0.414}, "vibrational_entropy_at_300_k_j_per_k_and_mole_of_atoms": 19.7, "zero_point_energy_mev_per_atom": 68.8}, "vibrations": {"method": "Our sums over the same harmonic r²SCAN+rVV10 modes and Allen–Feldman diffusivities of our DFT code, with the cells pooled. A participation ratio is 1 where all atoms share a mode's energy equally.", "known_error": "They weren't checked against measurements. In four cells of various glasses, VASP's wavenumbers agreed within about 5 cm⁻¹ (root mean square). So small a cell describes the lowest band poorly, and overstates a localised mode's participation ratio.", "columns": ["per cent of the modes", "their mean diffusivity in mm²/s", "per cent of the conductivity at 300 K", "their mean participation ratio at Γ", "per cent of the infrared intensity at Γ, by the Born charges of every cell"], "by_wavenumber_per_cm": {"0 to 50": [1.6, 0.906, 5.8, 0.18, 0.2], "50 to 100": [7.1, 0.5, 14.5, 0.25, 0.8], "100 to 150": [9.8, 0.415, 16.2, 0.29, 1.6], "150 to 200": [9.3, 0.362, 13.1, 0.35, 3.5], "200 to 250": [9.2, 0.292, 10.0, 0.38, 6.6], "250 to 300": [7.9, 0.248, 7.0, 0.36, 9.4], "300 to 350": [6.5, 0.247, 5.4, 0.35, 10.1], "350 to 400": [5.7, 0.224, 4.1, 0.28, 10.7], "400 to 450": [6.6, 0.253, 4.9, 0.28, 12.5], "450 to 500": [6.7, 0.27, 4.9, 0.29, 10.5], "500 to 550": [6.2, 0.278, 4.3, 0.27, 9.8], "550 to 600": [5.2, 0.282, 3.3, 0.26, 8.3], "600 to 650": [4.8, 0.278, 2.7, 0.24, 5.0], "650 to 700": [4.8, 0.216, 1.9, 0.21, 4.3], "700 to 750": [4.2, 0.179, 1.2, 0.17, 3.6], "750 to 800": [2.8, 0.101, 0.4, 0.09, 1.6], "800 to 850": [1.6, 0.061, 0.1, 0.05, 1.5], "850 to 900": [0.1, 0.048, 0.0, 0.02, 0.1]}}, "dielectric_response": {"method": "Perturbation theory in r²SCAN+rVV10 by our DFT code, on a shifted 2×2×2 mesh, with the ions' part from the harmonic modes at Γ. One soft mode can dominate that part in a cell, so these are medians over every cell.", "known_error": "These weren't themselves checked against measurements. In 356 oxide cells both constants were a median 2% above those of a method in VASP, whose static constant erred by about 25% against measured oxides. That one was 1.6 to 1.8 times too high for five of nine films with much La or Zr, and only 0.4 to 0.6 of the four highest measured constants, those of Nb₂O₅, SrTa₂O₆, LaLuO₃ and a bismuth borate.", "electronic_dielectric_constant": 4.29, "static_dielectric_constant": 16.3, "mean_born_charges_e": {"Hf": 4.96, "O": -2.19, "Sn": 4.17}}, "run_times": ["r²SCAN+rVV10 relaxation, perturbation theory with a field and Allen–Feldman sums in our DFT code, 6 runs (99 to 102 atoms): 500 to 759 s each on 16 vCPUs (AMD EPYC)."]}